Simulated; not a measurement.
{"formula": "Al2SnBr8", "space_group": "C2/m", "property": "Bader charges", "method": {"name": "r²SCAN+rVV10, with Bader's analysis of the density", "program": "our DFT code", "known_error": "In our tests on over 100 crystals, our DFT code's and VASP's mean charges of an element differed by 0.01 e in the median, and by about 0.3 e at most, in perchlorates, where our DFT code's match a calculation with all the electrons."}, "notes": ["Sites are numbered by element in the order of the structure's list, and are given only where an element's atoms differ by 0.05 e or more.", "A Bader charge is not an oxidation state: in a salt it's usually smaller, and in an alloy it also counts how the atoms share the space.", "Our own script averages the atoms' charges, and gives any maximum of the density on a bond between two like atoms of a non-metal or metalloid to those atoms.", "The values leave out spin–orbit coupling.", "The remaining notes are on the crystal's structure and ground state.", "The crystal lies 18 meV per atom above another structure of this formula, one built by analogy with a form of CdAl₂Br₈, in space group Pc.", "The gap of a halide in r²SCAN+rVV10 is typically 25 to 35% too narrow, by our tests."], "values": {"mean_charges_e": {"Al": 2.36, "Sn": 1.22, "Br": -0.74}, "charges_of_unlike_sites_e": {"Br1": -0.74, "Br2": -0.78, "Br3": -0.72}, "mean_basin_volumes_Å3": {"Al": 5.3, "Sn": 24.3, "Br": 41.0}}, "structure": {"cell": {"a": 13.936, "b": 8.057, "c": 6.627, "beta": 96.81}, "sites": [["Al", "4i", 0.1855, 0, 0.6359], ["Sn", "2a", 0, 0, 0], ["Br", "4i", 0.1828, 0, 0.2837], ["Br", "4i", 0.3426, 0, 0.7714], ["Br", "8j", 0.0993, 0.2287, 0.7358]], "relaxed_in": "r²SCAN+rVV10", "starting_structure": "a calculated one, made by putting other elements into a structure from the Materials Project or the Crystallography Open Database and relaxing it with the learned potential PET-OMat"}, "ground_state": {"method": "r²SCAN+rVV10", "program": "our DFT code", "energy_above_hull_meV_per_atom": 18, "magnetic_order": "none"}, "run_times": {"this_property": ["Our DFT code, r²SCAN+rVV10 single point with Bader charges (11 atoms, 120 k-points): 14 s on 16 vCPUs (AMD EPYC)."]}}